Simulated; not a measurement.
{"formula": "LaNiRhGaP", "space_group": "P4/nmm", "property": "relaxed structure and formation energy", "method": {"name": "r²SCAN", "program": "dft", "known_error": "On compounds other than oxides and halides in our tests, it missed measured formation enthalpies by 0.06 eV per atom and volumes by 1.6% on average. Its competing phases and elements may have used any of our builds. Put on one zero, their energies agreed within 0.13 meV per atom in nine of ten, but about one magnetic run in fifty ended in another state."}, "notes": ["A learned potential took the relaxation's first steps, and DFT finished it. No distortion of lower symmetry was looked for, except any that an order of spins or orbitals brings, so the crystal may be unstable against one.", "The hull is built from a list of measured and predicted phases of these elements, in the same method. Most of those were relaxed by a learned potential and then loosely by DFT, which in a few left the potential's cell as it was.", "In our tests the cohesive energies of 22 transition metals missed by 0.4 eV per atom on average, and a compound carries its elements' errors in proportion.", "The states at the Fermi level are averaged over about 0.1 eV.", "Our list of phases has no other structure of this formula, so none was compared."], "structure": {"origin_choice": 2, "cell": {"a": 4.106, "c": 10.092}, "sites": [["La", "2c", 0.25, 0.25, 0.2311], ["Ni", "2a", 0.75, 0.25, 0], ["Rh", "2c", 0.25, 0.25, 0.6467], ["Ga", "2b", 0.75, 0.25, 0.5], ["P", "2c", 0.25, 0.25, 0.8863]], "relaxed_in": "r²SCAN", "before_relaxation": {"source": "a calculated one from the Open Quantum Materials Database", "space_group": "P4/nmm", "origin_choice": 2, "cell": {"a": 4.135, "c": 10.092}, "sites": [["La", "2c", 0.25, 0.25, 0.2292], ["Ni", "2a", 0.75, 0.25, 0], ["Rh", "2c", 0.25, 0.25, 0.6478], ["Ga", "2b", 0.75, 0.25, 0.5], ["P", "2c", 0.25, 0.25, 0.8858]]}}, "values": {"formation_energy_eV_per_atom": -0.983, "energy_above_hull_meV_per_atom": 74, "cohesive_energy_eV_per_atom": 5.03, "band_gap_eV": 0.0, "states_at_fermi_level_per_eV_per_atom": 0.78, "unenhanced_sommerfeld_coefficient_mJ_per_K2_per_mol_of_atoms": 1.83, "density_g_per_cm3": 7.83, "volume_Å3_per_atom": 17.02, "magnetic_order": "none", "dimensions_of_bonding": 3, "is_polar": false, "nearest_neighbours_Å": {"Ni–P": 2.35, "Rh–P": 2.42, "Rh–Ga": 2.53, "La–Ni": 3.11}, "neighbours": {"La": "4 Ni at 3.11 Å, 4 P at 3.14 Å, 4 Rh at 3.15 Å and 4 Ga at 3.40 Å [1 more P at 3.48 Å]", "Ni": "4 P at 2.35 Å, 4 Ni at 2.90 Å and 4 La at 3.11 Å [NiP₄ tetrahedron, angles 104 to 122°]", "Rh": "1 P at 2.42 Å, 4 Ga at 2.53 Å and 4 La at 3.15 Å", "Ga": "4 Rh at 2.53 Å, 4 Ga at 2.90 Å and 4 La at 3.40 Å [distorted cuboctahedron]", "P": "4 Ni at 2.35 Å, 1 Rh at 2.42 Å and 4 La at 3.14 Å"}, "lowest_mixture_of_other_formulas": [{"formula": "LaNiP", "space_group": "P6_3/mmc", "share_of_atoms": 0.6, "formation_energy_eV_per_atom": -1.277}, {"formula": "RhGa", "space_group": "Pm-3m", "share_of_atoms": 0.4, "formation_energy_eV_per_atom": -0.727, "structure_is_from": "the Materials Project"}], "energy_above_that_mixture_meV_per_atom": 74}, "notes_on_the_results": {"notes": ["Through its 4 P, La shares edges with 4 La and 4 Ni, and corners with 4 La (La–P–La 136°) and 8 Ni. Through its 4 P, Ni shares edges with 4 La and 4 Ni, and corners with 8 La and 4 Ni (Ni–P–Ni 122°). That count leaves out Rh and Ga.", "The formation energy is relative to double hcp La, ferromagnetic fcc Ni, fcc Rh, α-Ga and black P (measured enthalpies usually start from red P or else from white P, which lies higher).", "No lower state came from starting with parallel or opposed spins."]}, "run_times": {"relaxation_and_ground_state": ["The learned potential PET-OMat, first guess at the structure, which DFT may not use (10 atoms): 8 s on 4 vCPUs (Intel Xeon).", "r²SCAN single point, 10 runs: from 9 s (10 atoms, 196 k-points, light settings) to 42 s (20 atoms, 98 k-points, spin-polarised, light settings) on 4 vCPUs (Intel Xeon), summing to 3.2 min.", "r²SCAN single point, 2 runs (20 atoms, spin-polarised, light settings): 15 s (100 k-points) and 17 s (108 k-points) on 16 vCPUs (Intel Xeon).", "r²SCAN relaxation, 2 runs (10 atoms): 16 s (256 k-points, 6 steps) and 16 s (576 k-points, 5 steps) on 16 vCPUs (Intel Xeon).", "r²SCAN single point with band energies (10 atoms, 256 k-points, bands at 148 k-points): 10 s on 16 vCPUs (Intel Xeon).", "Together these used 33 vCPU-minutes."]}}